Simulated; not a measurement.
{"formula": "Cs2SnTeSe2", "space_group": "C2/m", "property": "Mössbauer parameters", "of": {"nucleus": "119Sn"}, "method": {"name": "r²SCAN+rVV10", "program": "dft", "known_error": "In our tests its isomer shifts missed 27 measured ones by 0.12 mm/s on average, and its splittings were typically a quarter off, and too large for tin(II)."}, "notes": ["The parameters are for atoms at rest. Velocities are for the γ ray of 23.87 keV. The splitting has the sign of eQVzz, for the excited level's tabulated quadrupole moment Q of −132 mb (Stone, IAEA, INDC(NDS)-0833, 2021).", "The isomer shift is against CaSnO₃ or SnO₂, from the density at the nucleus by a straight line that is fitted to the measured shifts of 27 sites. How well it ranks similar crystals hasn't been tested.", "Spin–orbit coupling is left out, which can move the gradients at and beside Sn and Te. In our tests it moved some heavy elements' by next to nothing, and Bi's in Bi₂Se₃ by over half.", "Where the asymmetry is near 1, the signs and Vzz's axis say little.", "The remaining notes are on the crystal's structure and ground state.", "The gap in r²SCAN+rVV10 is typically 20 to 30% too narrow, by our tests."], "caution": "The crystal's structure or ground state is in some doubt; see the notes after the results.", "structure": {"cell": {"a": 15.171, "b": 7.649, "c": 10.713, "beta": 124.66}, "sites": [["Cs", "4i", 0.0955, 0, 0.3571], ["Cs", "4i", 0.3215, 0, 0.1978], ["Sn", "4i", 0.3814, 0, 0.8136], ["Te", "4i", 0.188, 0, 0.7678], ["Se", "4g", 0, 0.2486, 0], ["Se", "4i", 0.3875, 0, 0.5877]], "relaxed_in": "r²SCAN+rVV10", "starting_structure": "a calculated one, made by putting other elements into a structure from the Materials Project or the Crystallography Open Database and relaxing it with the learned potential PET-OMat"}, "values": {"sites": {"Sn": {"isomer_shift_mm_per_s": 1.57, "quadrupole_splitting_mm_per_s": 1.08, "Vzz_1e21_V_per_m2": -11.7, "asymmetry": 0.85, "Vzz_axis": "at 26° to its shortest bond (to Se)"}}}, "ground_state": {"method": "r²SCAN+rVV10", "program": "dft", "energy_above_hull_meV_per_atom": 14, "magnetic_order": "none"}, "notes_on_the_results": {"notes": ["By Löwdin's projections, Sn's valence shell holds 1.25 s and 2.12 p electrons, of which the p orbital along the axis of Vzz holds 0.75 electrons, and the two across it 0.68 each on average. These counts move charge from anions to cations, so they compare only between sites with like neighbours, and to about 0.03 electron. In our tests an imbalance of under 0.2 electron followed the gradient poorly. In a few test crystals an s electron was worth about +3.6 mm/s of shift, and a p electron −0.4.", "The remaining notes are on the crystal's structure and ground state.", "The crystal lies 14 meV per atom above another structure of this formula, one from OQMD in space group C2/m too but with its atoms arranged differently."]}, "run_times": {"this_property": ["r²SCAN+rVV10 single point with electric field gradients (12 atoms, 96 k-points): 18 s on 16 vCPUs (Intel Xeon).", "r²SCAN+rVV10 single point (12 atoms, 96 k-points): 21 s on 16 vCPUs (Intel Xeon).", "Together these used 10 vCPU-minutes."]}}